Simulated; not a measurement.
{"formula": "Ti4InC2S", "space_group": "P-6m2", "property": "electric field gradients and quadrupole couplings", "method": {"name": "r²SCAN", "program": "dft", "known_error": "In our tests on 74 crystals, 83 quadrupole couplings of various elements lay typically 10% from the measured ones, and within 25% four times in five, though small ones can be far off."}, "notes": ["The gradients are for atoms at rest. Vzz is the tensor's principal value of largest size. A coupling is the size of eQVzz/h, for the isotope's tabulated quadrupole moment Q (Stone, IAEA, INDC(NDS)-0833, 2021). A site's number counts its element's sites in the structure's order.", "Spin–orbit coupling is left out, which can move the gradients at and beside In. In our tests it moved some heavy elements' by next to nothing, and Bi's in Bi₂Se₃ by over half."], "caution": "Some of these results are doubtful; see the notes after them.", "structure": {"cell": {"a": 3.166, "c": 12.671}, "sites": [["Ti", "2g", 0, 0, 0.3659], ["Ti", "2h", "1/3", "2/3", 0.1902], ["In", "1a", 0, 0, 0], ["C", "2i", "2/3", "1/3", 0.2754], ["S", "1d", "1/3", "2/3", 0.5]], "relaxed_in": "r²SCAN", "starting_structure": "a calculated one from the Open Quantum Materials Database"}, "values": {"sites": {"Ti1": {"Vzz_1e21_V_per_m2": 0.37, "asymmetry": 0.0, "isotope": "49Ti", "quadrupole_coupling_size_MHz": 2.21, "highest_NQR_line_MHz": 0.473}, "Ti2": {"Vzz_1e21_V_per_m2": 2.7, "asymmetry": 0.0, "isotope": "49Ti", "quadrupole_coupling_size_MHz": 16.1, "highest_NQR_line_MHz": 3.45}, "In": {"Vzz_1e21_V_per_m2": -23.9, "asymmetry": 0.0, "Vzz_axis": "along c", "isotope": "115In", "quadrupole_coupling_size_MHz": 445, "highest_NQR_line_MHz": 74.2}, "C": {"Vzz_1e21_V_per_m2": 0.28, "asymmetry": 0.0}, "S": {"Vzz_1e21_V_per_m2": 2.49, "asymmetry": 0.0, "isotope": "33S", "quadrupole_coupling_size_MHz": 4.17, "highest_NQR_line_MHz": 2.09}}}, "ground_state": {"method": "r²SCAN", "program": "dft", "energy_above_hull_meV_per_atom": 0, "magnetic_order": "none"}, "notes_on_the_results": {"notes": ["By Löwdin's projections, In's p orbital along the axis of Vzz holds 1.08 electrons, and the two across it 0.66 each on average. These counts move charge from anions to cations, so they compare only between sites with like neighbours, and to about 0.03 electron. In our tests such counts followed large changes of a gradient, but not always those of about 10%.", "At Ti1, Ti2, C and S, a coarser mesh of k-points may change the gradient by up to a quarter, or by 0.04 × 10²¹ V/m² where it is small."]}, "run_times": {"this_property": ["r²SCAN single point with electric field gradients (8 atoms, 4,732 k-points): 15 s on 16 vCPUs (AMD EPYC).", "r²SCAN single point with electric field gradients (8 atoms, 2,000 k-points): 22 s on 4 vCPUs (AMD EPYC).", "r²SCAN single point (8 atoms, 1,024 k-points): 21 s on 4 vCPUs (AMD EPYC).", "Together these used 6.9 vCPU-minutes."]}}